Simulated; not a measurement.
{"formula": "CeScGe", "space_group": "I4/mmm", "property": "electric field gradients and quadrupole couplings", "method": {"name": "r²SCAN", "program": "dft", "known_error": "In our tests on 74 crystals, none a known magnet or with a U, 83 quadrupole couplings lay typically 10% from the measured ones, but small ones can be far off, and in four salts with nearly degenerate d orbitals Fe's Mössbauer splittings were mostly 1.6 to 3 times too large."}, "notes": ["The gradients are for atoms at rest. Vzz is the tensor's principal value of largest size. A coupling is the size of eQVzz/h, for the isotope's tabulated quadrupole moment Q (Stone, IAEA, INDC(NDS)-0833, 2021).", "Spin–orbit coupling is left out, which can move the gradients at and beside Ce. In our tests it moved some heavy elements' by next to nothing, and Bi's in Bi₂Se₃ by over half.", "The gradients are those of the magnetic state, whose order, uneven filling of the orbitals or slight distortion can give a site a gradient or an asymmetry that the structure's symmetry forbids. Where it makes a site's atoms differ, the largest is given. An NQR line leaves out the hyperfine field of that order, which would split it.", "The remaining notes are on the crystal's structure and ground state.", "r²SCAN leaves the 4f electron of trivalent Ce at the Fermi level, which can make an insulator a metal. A partly filled 4f shell has several states in r²SCAN, and a calculation can end in one that is up to 0.1 eV per atom above the lowest.", "r²SCAN can give a metal moments that are too large, or that the real one lacks, and can choose the wrong order."], "caution": "Some of these results are doubtful; see the notes after them.", "values": {"sites": {"Ce": {"Vzz_1e21_V_per_m2": null}, "Sc": {"Vzz_1e21_V_per_m2": 1.41, "asymmetry": 0.7, "Vzz_axis": "at right angles to c", "isotope": "45Sc", "quadrupole_coupling_size_MHz": 7.5, "highest_NQR_line_MHz": 1.52}, "Ge": {"Vzz_1e21_V_per_m2": -0.93, "asymmetry": 0.0, "isotope": "73Ge", "quadrupole_coupling_size_MHz": 4.41, "highest_NQR_line_MHz": 0.735}}}, "structure": {"cell": {"a": 4.322, "c": 16.169}, "sites": [["Ce", "4e", 0, 0, 0.1794], ["Sc", "4c", 0, 0.5, 0], ["Ge", "4e", 0, 0, 0.3806]], "relaxed_in": "r²SCAN", "starting_structure": "a calculated one from the Materials Project"}, "ground_state": {"method": "r²SCAN", "program": "dft", "energy_above_hull_meV_per_atom": 1, "magnetic_order": "antiferromagnetic", "kind_of_order_is_decided_in_this_method": false}, "notes_on_the_results": {"notes": ["In 10²¹ V/m², Vzz comes out as +0.05 (asymmetry 0.00) at Ce. That isn't given as a value, since the f shell may be partly filled, and this calculation can't be relied on for which of its orbitals are filled.", "At Ge, a coarser mesh of k-points may change the gradient by up to a quarter, or by 0.04 × 10²¹ V/m² where it is small.", "The remaining notes are on the crystal's structure and ground state.", "The magnetic order is undecided, since the states that were compared may fill their orbitals differently."]}, "run_times": {"this_property": ["r²SCAN single point with electric field gradients, 2 runs (12 atoms, spin-polarised): 36 s (288 k-points) and 66 s (676 k-points) on 16 vCPUs (AMD EPYC)."]}}